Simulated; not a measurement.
{"formula": "HgCrIrO6", "space_group": "C2", "property": "orbital make-up of the electronic states", "method": {"name": "r²SCAN, with Löwdin's projections of the states", "program": "our DFT code", "known_error": "In our tests on 61 crystals, our DFT code and VASP agreed within 0.05 eV on a centre and 1 point on a share nine times in ten, but another choice of orbitals often changes a share by 10 to 60% of itself, and typically moves a centre by 0.1 eV, or by 0.3 for an early metal's d and 0.7 for a metal's p."}, "notes": ["Our DFT code projects the states on free atoms' orbitals, made orthogonal by Löwdin's method, and our own script averages over energy, so counts and shares are approximate.", "A shell's centre is the mean energy of the middle 80% of its filled states, over all its element's atoms, and its marks are the means around their 10% and 90% points. Its count includes its share of the bonds, so a formally empty shell has one too.", "What a shell has below the lowest energy that is counted, as in the 2s bands of N, O and F, is left out, so its count can be short.", "Energies are from the Fermi level, and states are counted down to −12 eV, or −17 for Hg 5d. A shell may have gaps between its marks, so its centre is a mean and needn't be a level. Weight in a distant band can pull a mark far out, and the centre too.", "Densities of states are of both spins, and are converged to about 5%, except beside narrow peaks and in dips. Those at the Fermi level are averaged over about 0.1 eV, so beside a steep edge they take in its tail.", "The rest of the states lies in shells that aren't named, such as most elements' outer s, or in no orbital, as between the atoms. Most metals' empty p shells aren't projected on, so their neighbours' counts and shares take in part of that weight.", "These states are calculated without spin–orbit coupling, which would split Hg 5d and Ir 5d.", "The remaining notes are on the crystal's structure and ground state.", "Without a U, r²SCAN can turn an insulating oxide or halide with moments into a metal.", "The magnetic orders were compared without spin–orbit coupling, which is strong on Ir, and can change which is lowest.", "r²SCAN can give a metal moments that are too large, or that the real one lacks, and can choose the wrong order."], "caution": "The crystal's structure or ground state is in some doubt; see the notes after the results.", "values": {"filled_shells": {"Hg 5d": {"electrons_per_atom": 9.8, "centre_eV": -5.65, "lower_mark_eV": -7.2, "upper_mark_eV": -3.3}, "Cr 3d": {"electrons_per_atom": 4.0, "centre_eV": -3.18, "lower_mark_eV": -6.6, "upper_mark_eV": -0.4}, "Ir 5d": {"electrons_per_atom": 6.2, "centre_eV": -4.93, "lower_mark_eV": -7.4, "upper_mark_eV": -0.6}, "O 2p": {"electrons_per_atom": 4.8, "centre_eV": -3.93, "lower_mark_eV": -7.0, "upper_mark_eV": -1.3}}, "states_at_the_fermi_level_per_eV_per_atom": 0.14, "mean_states_per_eV_per_atom_in_ranges_from_the_fermi_level": {"−1.5 to 0 eV": 0.44, "−0.3 to 0 eV": 0.36, "0 to 0.3 eV": 0.16, "0 to 1.5 eV": 0.3}, "shares_at_the_fermi_level_percent": {"O 2p": 42, "Cr 3d": 38, "Ir 5d": 13, "Hg 5d": 2, "the rest": 5}, "states_at_the_fermi_level_per_eV_per_atom_of_its_element": {"Hg 5d": 0.027, "Cr 3d": 0.47, "Ir 5d": 0.16, "O 2p": 0.087}}, "structure": {"cell": {"a": 5.04, "b": 8.968, "c": 4.832, "beta": 94.31}, "sites": [["Hg", "2a", 0, 0, 0], ["Cr", "2b", 0, 0.6648, 0.5], ["Ir", "2b", 0, 0.3333, 0.5], ["O", "4c", 0.1377, 0.5017, 0.7225], ["O", "4c", 0.2004, 0.8105, 0.713], ["O", "4c", 0.2075, 0.1867, 0.7116]], "relaxed_in": "r²SCAN", "starting_structure": "a calculated one from the Alexandria database"}, "ground_state": {"method": "r²SCAN", "program": "our DFT code", "energy_above_hull_meV_per_atom": 130, "magnetic_order": "antiferromagnetic"}, "notes_on_the_results": {"notes": ["Within 1.5 eV of the Fermi level the density of states, per eV and atom and averaged over about 0.1 eV, is highest (0.74) at +0.70 eV. It stays above half of that from +0.33 to +0.93 eV. Within 1.5 eV of the Fermi level it is lowest (0.000) at the upper end of that range.", "The remaining notes are on the crystal's structure and ground state.", "The crystal's relaxation began in space group P312 with 9 atoms in the primitive cell, and didn't keep that symmetry.", "Spin–orbit coupling takes the ground state's density of states at the Fermi level from 0.14 to 0.17 per eV per atom."]}, "run_times": {"this_property": ["Our DFT code, r²SCAN single point with density of states (18 atoms, 288 k-points, 1,400-point k-mesh for the density of states, spin-polarised): 4.5 min on 16 vCPUs (Intel Xeon)."]}}